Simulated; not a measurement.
{"formula": "BaAg4Te3", "space_group": "P4/mmm", "property": "surface energy and band edges", "of": {"face": "(1 0 2)", "termination": "Ag, with AgTe at 0.58 Å beneath it as cut"}, "method": {"name": "r²SCAN+rVV10 on a slab, with HSE06 for the band edges that are marked so", "program": "dft", "known_error": "In our tests on ten faces, ionisation energies were on average 0.4 eV off in HSE06 and 0.8 in r²SCAN, and up to 1.1 and 1.7 too low (MgO), and seven faces' affinities 0.3 and 0.4 eV off on average, and up to 0.9 and 1.2; the surface energy is untested."}, "notes": ["The band edges are the crystal's own, and leave out the face's states in the gap.", "The cut breaks 6.4 Ag–Te (2.88 to 2.89 Å) and 6.4 Ba–Te (3.63 Å) bonds per nm², besides 6.4 Ag–Ag (3.11 Å) contacts, for the two new faces together.", "The slab is bare and stoichiometric. A learned potential (PET-OMat) chose its cut and starting positions, from which r²SCAN+rVV10 relaxed it, with its middle held. A reconstruction may have been missed.", "The remaining notes are on the crystal's structure and ground state.", "r²SCAN+rVV10 puts Cu's and Ag's filled d levels too high, so such a compound's gap is typically 0.6 to 1.1 eV too narrow, and can close.", "With spin–orbit coupling a gap in r²SCAN+rVV10 is usually too narrow, so it needn't be nearer the real one than the gap without."], "caution": "Some of these results are doubtful; see the notes after them.", "structure": {"cell": {"a": 4.399, "c": 11.216}, "sites": [["Ag", "4i", 0, 0.5, 0.3331], ["Ba", "1a", 0, 0, 0], ["Te", "1b", 0, 0, 0.5], ["Te", "2h", 0.5, 0.5, 0.1671]], "relaxed_in": "r²SCAN+rVV10", "starting_structure": "a calculated one from the Alexandria database", "slab": {"atoms": 40, "thickness_A": 17.3, "surface_cell": {"a": 4.4, "b": 14.25, "gamma": 90.0}}}, "values": {"surface_energy_J_per_m2": 0.34, "ionisation_energy_eV": 4.48, "electron_affinity_eV": 4.0, "ionisation_energy_hse06_eV": 4.66, "electron_affinity_hse06_eV": 3.83, "gap_at_face_eV": 0.34, "filled_surface_states_above_valence_top_eV": 0.13, "tensile_surface_stress_averaged_over_directions_N_per_m": 0.3, "outer_atoms_move_out_from_slab_middle_A": {"Ag": -2.37}}, "ground_state": {"method": "r²SCAN+rVV10", "program": "dft", "energy_above_hull_meV_per_atom": 47, "magnetic_order": "none"}, "notes_on_the_results": {"notes": ["Relaxing forms new Ag–Ag bonds of 2.83 Å in place of severed ones.", "It moves Ag atoms by up to 2.4 Å, so the values are of a face that has rearranged, and may no longer end as it was cut.", "The surface stress isn't converged with thickness: a thinner slab gives -0.2 N/m.", "The values leave out spin–orbit coupling, which takes the crystal's gap from 0.47 to 0.30 eV, and can move both band edges."]}, "run_times": {"this_property": ["The learned potential PET-OMat, first guess at the structure, which DFT may not use (8 atoms): 7 s on 4 vCPUs (AMD EPYC).", "The learned potential PET-OMat, screening and relaxations of candidate slabs, 3 runs (at most 128 atoms): from 25 s (1 face) to 11 min (12 faces) on 16 vCPUs (AMD EPYC), summing to 13 min.", "r²SCAN+rVV10 relaxation in a fixed cell, 7 runs (cell with vacuum): from 9 s (16 atoms, 16 k-points, 5 steps) to 2.0 min (40 atoms, 36 k-points, 6 steps) on 16 vCPUs, summing to 5.9 min.", "r²SCAN+rVV10 single point, 8 runs: from 10 s (8 atoms, 975 k-points) to 46 s (24 atoms, 8 k-points, cell with vacuum) on 16 vCPUs, summing to 3.9 min.", "r²SCAN+rVV10 single point, 4 runs: from 15 s (16 atoms, 9 k-points, cell with vacuum) to 29 s (16 atoms, 25 k-points, cell with vacuum) on 4 vCPUs (Intel Xeon), summing to 89 s.", "r²SCAN+rVV10 single point with band energies, 3 runs (cell with vacuum): from 20 s (32 atoms, 25 k-points, bands at 10 k-points) to 71 s (40 atoms, 14 k-points, bands at 21 k-points) on 16 vCPUs (AMD EPYC), summing to 2.6 min.", "r²SCAN+rVV10 single point with band energies, 2 runs (8 atoms, bands at 1 k-point): 13 s (72 k-points) and 14 s (147 k-points) on 4 vCPUs (Intel Xeon).", "HSE06 single point with band energies (8 atoms, 72 k-points, bands at 2 k-points): 13 s on 16 vCPUs (AMD EPYC).", "HSE06 single point (8 atoms, 72 k-points): 39 s on 16 vCPUs (AMD EPYC).", "HSE06 single point, 3 runs (cell with vacuum): from 19 s (16 atoms, 9 k-points) to 2.1 min (24 atoms, 8 k-points) on 16 vCPUs, summing to 3.5 min.", "Together these used 8.0 vCPU-hours.", "These runs were for 3 cuts of its faces together."]}}